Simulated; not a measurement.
{"material": "amorphous SiO₂/largely crystalline HfO₂ with an oxide layer of 50% Al and 50% Ta, at 10.9×10¹⁴ cations/cm²", "family": "thinner and thicker dipole layers between amorphous silica and largely crystalline hafnia", "design": {"dopant": "Ta", "codopant": "Al", "share": 50, "cations": 12}, "added_cations_1e14_per_cm2": {"Al": 5.44, "Ta": 5.44}, "method": "Learned potentials made this structure. NEP89 quenched the two films, and PET-MAD relaxed them, and then, with every mass set to 25 u, melted the middle of the stack at 5000 K, held it at 3200 K for 4.5 ps, cooled it to 1400 K in 9 ps and then to 100 K, and relaxed it. r²SCAN at 500 eV (PAW, Γ point, dipole correction) then relaxed it for up to 12 steps, towards 0.12 eV/Å. Atoms tagged 0 stayed where the potentials put them, and those tagged 2 moved as one body. The undoped stacks' and crystalline oxides' values were calculated beforehand in the DFT code, with the same PAW files. A threshold shift is the vacuum step of a blank, which is the same stack with a layer of HfO₂, less this stack's. The blank's layer has as many cations as this one. What HSE06 adds to the blank is taken from a blank with eight. No cell was tested for whether bonds still join the silica to the hafnia.", "check_against_measurements": "At this dose the method failed its check. With La, Al and Y, mean shifts from the blank were 0.37 V off, where predicting no shift gives 0.29, though the three came out in the measured order. From the stack with no layer, which wasn't the check's zero, they were 0.20 V off. The measured values were interpolated or scaled from other doses, and the other elements and quantities are unchecked at this one. Measured with Al alone, in other stacks: +40 mV for each 10¹⁴/cm² (Suarez-Segovia et al., IEEE Electron Device Letters), and +0.12 V for 0.56 nm of its oxide (Zheng et al., IEEE Transactions on Electron Devices, 2022). Measured with Ta alone, in other stacks: about +0.1 V from a cap of unknown dose (Sato et al., VLSI Symposium 2008).", "limits": "There is no silicon channel, gate metal or fixed charge, and the layer was put at the interface by hand. The potentials have no explicit long-range electrostatics. PET-MAD's energies favour large dipoles more than r²SCAN's do, so it probably exaggerates differences between layers. The slab's free faces can set its gap. The melt's height is fixed by an assumed volume for each oxide, which the added thickness mostly repeats.", "note": "This is one small glass. Its step scatters from glass to glass by 0.6 to 1.2 V, depending on the layer, so only the mean of many is a prediction. A state's shares are as the DFT code divides it among the atoms, and another division would give other shares.", "zero_of_the_shifts": "The blank only adds HfO₂ to HfO₂, which should shift nothing, yet its vacuum step lies 0.41 ± 0.05 V from that of the stack with no layer, for an unknown cause. So the zero of these shifts is unsure by about that much, and those from the blank were mostly more negative than the measured ones.", "threshold_shift_of_all_cells_V": {"mean": 0.024, "standard_error": 0.073, "cells": 128, "mean_from_the_stack_with_no_layer": 0.434}, "r2SCAN": {"vacuum_step_hafnia_less_silica_eV": -2.08, "slab_gap_eV": 3.335, "highest_filled_state_shares": {"O": 0.94, "Si": 0.0, "Hf": 0.01, "Ta": 0.02, "Al": 0.04}, "lowest_empty_state_shares": {"O": 0.34, "Si": 0.01, "Hf": 0.01, "Ta": 0.63, "Al": 0.01}, "threshold_shift_V": 1.012, "largest_force_left_eV_per_angstrom": 0.069, "dopants": {"Al": {"effective_coordination_number": 3.99, "oxygen_bond_angstrom": 1.778, "share_of_its_oxygens_on_Si": 0.29, "share_of_its_oxygens_on_Hf": 0.29}, "Ta": {"effective_coordination_number": 4.77, "oxygen_bond_angstrom": 1.921, "share_of_its_oxygens_on_Si": 0.29, "share_of_its_oxygens_on_Hf": 0.21}}, "Si_O_Si_bridges": 42, "oxygens_on_one_Si": 12, "O_O_bonds": 0}, "structure_from_the_learned_potentials": {"cell_angstrom": [10.5, 10.5, 30.0], "elements": "O O Si O Si O Si O O O O Si O Si O O Si O O O O O O Si O O O O Si O O O Si Si Si O O Si O O Si O Si O O Si Si O O Si O Si Si O Si Si O O O O O O O O O O O Si O O Si Si Hf O O Hf O Hf Hf O O O O O O Hf O Hf O O O O O Hf Hf O Hf Hf O O Hf Hf O O Hf Hf Hf O O Hf O Hf O O O O O O Hf Hf O O O Hf O Hf O O O O O O O O O O O O Hf O O O Hf Hf O O O Ta O Al Al O O O O Al Al O O O Ta O O O O O O O O Al O Ta Ta O O O Al Ta Ta O", "tags": "111000110001001010101111110011110111101001001100010100001011100110110101222222112212222211212222122111211211212111222212121211211121111121121121111111111111111111111111111111111111", "positions_angstrom": [[6.637, 2.835, 10.32], [4.972, 4.787, 9.449], [0.39, 6.186, 10.509], [10.055, 2.446, 8.818], [4.059, 4.326, 5.868], [10.076, 6.903, 7.659], [3.561, 8.919, 13.389], [8.128, 1.55, 12.077], [9.13, 8.247, 5.781], [6.52, 6.773, 7.623], [8.006, 0.011, 5.713], [4.768, 9.099, 10.617], [5.602, 4.932, 5.802], [1.937, 6.441, 5.56], [1.238, 7.253, 9.621], [5.473, 0.71, 6.45], [8.279, 5.923, 11.559], [7.048, 4.171, 7.855], [7.295, 7.044, 12.206], [9.766, 10.467, 7.566], [9.049, 0.358, 10.01], [5.304, 8.011, 9.518], [1.927, 0.946, 10.0], [3.358, 1.109, 9.332], [4.111, 2.531, 9.56], [9.55, 6.83, 11.108], [3.003, 5.303, 5.022], [2.064, 6.485, 7.185], [9.112, 0.343, 11.632], [6.917, 3.817, 12.747], [2.043, 3.91, 9.264], [3.607, 8.772, 11.755], [3.913, 1.186, 6.294], [7.453, 8.487, 11.449], [6.527, 4.232, 9.463], [6.097, 9.366, 11.528], [1.143, 5.633, 11.86], [9.46, 9.825, 6.076], [7.513, 5.223, 10.32], [7.665, 1.368, 7.907], [1.809, 9.397, 5.817], [7.84, 8.124, 9.875], [6.841, 5.403, 6.799], [6.835, 9.361, 7.826], [8.564, 9.402, 12.137], [0.516, 3.454, 9.71], [6.793, 7.977, 8.681], [0.389, 10.054, 5.292], [3.007, 0.001, 5.585], [2.475, 2.151, 14.075], [3.948, 2.685, 5.576], [3.638, 3.948, 8.894], [1.074, 7.456, 8.02], [0.328, 6.162, 5.255], [9.141, 1.09, 8.582], [9.542, 6.713, 6.133], [5.197, 5.947, 16.422], [3.537, 4.511, 7.348], [4.342, 10.41, 9.781], [6.018, 8.326, 16.338], [10.324, 4.923, 9.662], [3.166, 1.264, 7.74], [1.465, 8.93, 7.38], [0.528, 2.974, 11.254], [6.228, 0.699, 15.21], [2.218, 7.992, 5.055], [4.237, 10.307, 13.902], [6.806, 2.432, 11.886], [8.254, 5.712, 6.02], [5.607, 1.65, 12.665], [6.946, 0.243, 6.956], [5.153, 1.102, 14.109], [9.857, 8.825, 24.541], [2.854, 2.328, 22.972], [8.102, 4.732, 24.968], [8.106, 0.918, 23.452], [9.852, 2.33, 22.969], [4.604, 0.918, 23.456], [4.419, 4.918, 19.528], [8.176, 3.726, 21.138], [2.854, 7.576, 22.956], [1.105, 9.97, 24.973], [1.259, 8.909, 20.54], [8.108, 9.974, 24.973], [9.856, 5.049, 23.153], [6.356, 8.827, 24.545], [6.354, 10.303, 23.163], [1.107, 6.164, 23.436], [1.678, 10.184, 17.493], [6.341, 4.209, 19.557], [4.602, 9.974, 24.978], [2.86, 0.998, 19.447], [9.86, 7.576, 22.953], [2.856, 3.581, 24.554], [6.355, 3.585, 24.549], [8.103, 2.288, 24.925], [2.788, 2.467, 20.882], [9.854, 3.582, 24.551], [9.857, 10.303, 23.157], [6.46, 1.389, 19.361], [4.793, 0.136, 19.395], [8.144, 5.166, 19.652], [4.607, 2.286, 24.929], [4.477, 3.692, 21.094], [6.393, 7.826, 20.645], [1.105, 0.917, 23.451], [9.852, 2.589, 20.884], [2.814, 6.382, 19.292], [1.105, 7.528, 24.911], [9.897, 7.882, 20.789], [1.106, 4.726, 24.969], [1.052, 5.138, 19.669], [6.219, 3.727, 15.366], [4.366, 8.927, 20.504], [6.355, 5.05, 23.148], [8.108, 7.534, 24.907], [6.35, 2.329, 22.969], [2.857, 5.046, 23.155], [2.904, 7.637, 20.851], [8.106, 6.167, 23.434], [8.207, 8.993, 20.964], [4.607, 4.73, 24.969], [8.006, 6.486, 21.255], [2.855, 8.825, 24.543], [1.031, 3.719, 21.175], [8.088, 0.048, 19.58], [1.101, 2.283, 24.926], [4.698, 6.427, 21.156], [2.661, 3.868, 19.361], [0.711, 5.31, 17.43], [6.357, 7.579, 22.955], [8.326, 2.313, 14.78], [4.574, 3.674, 17.764], [1.08, 1.154, 21.296], [9.869, 3.962, 19.211], [6.463, 9.334, 19.278], [4.609, 7.533, 24.907], [8.101, 1.192, 21.318], [6.351, 2.666, 20.916], [2.855, 10.301, 23.16], [1.114, 6.448, 21.32], [4.658, 1.219, 21.306], [4.606, 6.165, 23.434], [1.03, 0.072, 19.397], [8.448, 7.794, 16.915], [1.029, 6.364, 14.414], [6.633, 6.654, 18.94], [7.155, 6.556, 16.818], [0.454, 8.142, 16.415], [9.789, 4.149, 17.109], [6.225, 10.108, 16.605], [2.63, 1.554, 12.635], [7.52, 5.898, 15.107], [4.027, 2.38, 14.726], [9.859, 6.485, 19.448], [1.304, 1.413, 11.533], [4.566, 7.511, 15.774], [2.878, 5.054, 15.8], [9.75, 2.45, 17.012], [9.939, 10.336, 15.769], [0.432, 4.878, 13.476], [7.95, 0.043, 17.21], [2.086, 9.081, 14.155], [9.86, 1.209, 19.403], [0.068, 0.459, 12.252], [9.775, 4.482, 15.109], [1.739, 1.197, 15.15], [9.04, 4.989, 12.752], [4.785, 0.025, 17.474], [9.475, 9.123, 17.108], [9.775, 9.286, 18.873], [7.856, 4.067, 14.393], [1.575, 6.525, 16.225], [8.238, 5.045, 17.508], [1.655, 3.553, 13.954], [4.295, 7.676, 14.088], [8.868, 1.304, 16.125], [1.325, 9.941, 15.696], [4.513, 4.118, 16.044], [3.013, 7.657, 16.577]]}, "structure_after_r2SCAN": {"cell_angstrom": [10.5, 10.5, 30.0], "elements": "O O Si O Si O Si O O O O Si O Si O O Si O O O O O O Si O O O O Si O O O Si Si Si O O Si O O Si O Si O O Si Si O O Si O Si Si O Si Si O O O O O O O O O O O Si O O Si Si Hf O O Hf O Hf Hf O O O O O O Hf O Hf O O O O O Hf Hf O Hf Hf O O Hf Hf O O Hf Hf Hf O O Hf O Hf O O O O O O Hf Hf O O O Hf O Hf O O O O O O O O O O O O Hf O O O Hf Hf O O O Ta O Al Al O O O O Al Al O O O Ta O O O O O O O O Al O Ta Ta O O O Al Ta Ta O", "tags": "111000110001001010101111110011110111101001001100010100001011100110110101222222112212222211212222122111211211212111222212121211211121111121121121111111111111111111111111111111111111", "positions_angstrom": [[6.687, 2.844, 10.236], [4.974, 4.8, 9.456], [0.43, 6.19, 10.459], [10.055, 2.446, 8.818], [4.059, 4.326, 5.868], [10.076, 6.903, 7.659], [3.647, 8.895, 13.243], [8.186, 1.573, 12.009], [9.13, 8.247, 5.781], [6.52, 6.773, 7.623], [8.006, 0.011, 5.713], [4.801, 9.114, 10.545], [5.602, 4.932, 5.802], [1.937, 6.441, 5.56], [1.276, 7.271, 9.607], [5.473, 0.71, 6.45], [8.339, 5.931, 11.496], [7.048, 4.171, 7.855], [7.364, 7.029, 12.194], [9.766, 10.467, 7.566], [9.077, 0.322, 9.992], [5.307, 8.001, 9.48], [1.95, 0.922, 9.975], [3.384, 1.114, 9.321], [4.114, 2.544, 9.565], [9.61, 6.854, 11.078], [3.003, 5.303, 5.022], [2.064, 6.485, 7.185], [9.141, 0.33, 11.609], [6.953, 3.795, 12.675], [2.05, 3.917, 9.257], [3.606, 8.789, 11.622], [3.913, 1.186, 6.294], [7.474, 8.478, 11.444], [6.533, 4.259, 9.439], [6.105, 9.336, 11.504], [1.253, 5.618, 11.744], [9.46, 9.825, 6.076], [7.527, 5.257, 10.277], [7.665, 1.368, 7.907], [1.809, 9.397, 5.817], [7.848, 8.119, 9.872], [6.841, 5.403, 6.799], [6.835, 9.361, 7.826], [8.566, 9.412, 12.145], [0.525, 3.462, 9.692], [6.793, 7.977, 8.681], [0.389, 10.054, 5.292], [3.007, 0.001, 5.585], [2.62, 2.144, 13.983], [3.948, 2.685, 5.576], [3.646, 3.958, 8.893], [1.074, 7.456, 8.02], [0.328, 6.162, 5.255], [9.141, 1.09, 8.582], [9.542, 6.713, 6.133], [5.367, 5.974, 16.25], [3.537, 4.511, 7.348], [4.416, 10.446, 9.733], [6.186, 8.355, 16.1], [10.327, 4.928, 9.634], [3.166, 1.264, 7.74], [1.465, 8.93, 7.38], [0.567, 2.986, 11.252], [6.411, 0.676, 14.951], [2.218, 7.992, 5.055], [4.314, 10.277, 13.808], [6.855, 2.428, 11.787], [8.254, 5.712, 6.02], [5.632, 1.612, 12.474], [6.946, 0.243, 6.956], [5.259, 1.064, 13.937], [10.054, 8.937, 24.28], [3.051, 2.439, 22.711], [8.3, 4.843, 24.706], [8.303, 1.029, 23.191], [10.049, 2.442, 22.708], [4.802, 1.029, 23.194], [4.623, 5.022, 19.293], [8.371, 3.825, 20.895], [3.051, 7.687, 22.695], [1.302, 10.081, 24.712], [1.453, 9.006, 20.329], [8.306, 10.086, 24.712], [10.053, 5.16, 22.892], [6.553, 8.938, 24.284], [6.551, 10.414, 22.902], [1.304, 6.275, 23.174], [1.946, 10.118, 17.37], [6.536, 4.289, 19.299], [4.799, 10.085, 24.717], [3.052, 1.112, 19.198], [10.058, 7.688, 22.692], [3.053, 3.693, 24.293], [6.552, 3.696, 24.288], [8.3, 2.4, 24.664], [2.988, 2.574, 20.624], [10.051, 3.694, 24.29], [10.054, 10.414, 22.896], [6.649, 1.472, 19.098], [4.978, 0.229, 19.125], [8.333, 5.253, 19.422], [4.804, 2.398, 24.668], [4.68, 3.795, 20.845], [6.58, 7.921, 20.395], [1.303, 1.028, 23.19], [10.043, 2.674, 20.624], [3.003, 6.488, 19.025], [1.302, 7.639, 24.65], [10.082, 7.973, 20.527], [1.303, 4.837, 24.708], [1.249, 5.227, 19.429], [6.431, 3.712, 15.318], [4.547, 9.025, 20.238], [6.552, 5.161, 22.886], [8.305, 7.645, 24.646], [6.548, 2.44, 22.708], [3.054, 5.158, 22.894], [3.094, 7.737, 20.591], [8.303, 6.278, 23.172], [8.391, 9.088, 20.722], [4.804, 4.842, 24.708], [8.201, 6.59, 21.005], [3.052, 8.936, 24.282], [1.217, 3.814, 20.927], [8.274, 0.127, 19.329], [1.298, 2.394, 24.665], [4.883, 6.527, 20.91], [2.858, 3.979, 19.129], [0.906, 5.34, 17.218], [6.554, 7.69, 22.694], [8.517, 2.298, 14.612], [4.731, 3.679, 17.583], [1.281, 1.257, 21.049], [10.057, 4.038, 18.968], [6.646, 9.418, 19.033], [4.806, 7.644, 24.646], [8.285, 1.295, 21.057], [6.548, 2.751, 20.652], [3.052, 10.412, 22.899], [1.312, 6.545, 21.06], [4.857, 1.321, 21.043], [4.803, 6.276, 23.173], [1.238, 0.152, 19.19], [8.598, 7.854, 16.691], [1.158, 6.32, 14.234], [6.815, 6.732, 18.71], [7.33, 6.593, 16.589], [0.619, 8.134, 16.244], [9.98, 4.187, 16.925], [6.425, 10.129, 16.368], [2.702, 1.54, 12.542], [7.673, 5.91, 14.892], [4.194, 2.37, 14.572], [10.046, 6.567, 19.2], [1.332, 1.398, 11.498], [4.738, 7.521, 15.564], [3.082, 5.109, 15.612], [9.983, 2.489, 16.814], [10.186, 10.36, 15.651], [0.552, 4.811, 13.318], [8.13, 0.096, 16.994], [2.173, 9.039, 13.976], [10.056, 1.272, 19.165], [0.096, 0.461, 12.229], [9.911, 4.481, 14.957], [1.948, 1.184, 15.088], [9.13, 4.934, 12.613], [4.98, 0.085, 17.212], [9.678, 9.122, 16.914], [9.968, 9.337, 18.666], [8.003, 4.045, 14.254], [1.767, 6.538, 16.003], [8.434, 5.106, 17.29], [1.812, 3.55, 13.887], [4.428, 7.649, 13.879], [9.109, 1.323, 15.953], [1.559, 9.9, 15.576], [4.695, 4.124, 15.876], [3.176, 7.749, 16.323]]}, "run_times": ["melt and quench of 2 cells with the learned potential PET-MAD, 64 runs (180 atoms): 3,320 to 6,117 s each on 4 vCPUs (AMD EPYC, Intel Xeon).", "r²SCAN relaxation, 128 runs (180 atoms): 128 to 906 s each on 16 vCPUs (AMD EPYC, Intel Xeon).", "HSE06 single point, 4 runs (180 atoms): 454 to 671 s each on 16 vCPUs (AMD EPYC)."]}